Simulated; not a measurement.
{"formula": "La2PtGa5", "space_group": "Cmcm", "property": "optical response and colour of a metal", "method": {"name": "r²SCAN", "program": "dft", "known_error": "In our tests on 21 metals, its reflectance near 633 nm missed the measured one by 4 percentage points in the median, but by 19 to 28 in copper, TiN and AuAl₂, and in an earlier test by 38 in VN."}, "notes": ["The spectrum is that of independent particles, without local fields or spin–orbit coupling. The free electrons' damping isn't calculated, but taken as 0.1 eV. The transitions between bands are smeared by 0.1 eV, and their lifetimes, which would smooth peaks and dips, are left out.", "A reflectance is a flat surface's at normal incidence, and the colour is that of its mirror reflection in daylight. They and ε are means over polarisations. The film is free-standing and has that mean ε, and the sunlight is AM1.5G. The sphere is far smaller than the wavelength, and a value for a range is a mean over photon energy.", "r²SCAN misplaces the f levels of La, so the transitions from or to them are unreliable.", "The lowest plasmon is taken as the first energy at which ε₁ rises through zero with an ε₂ under 2, or under 5 if that zero is sharp. The strongest peak of energy loss can lie far higher. Over 8 eV ε₁ often grazes zero, so the plasmon can be many eV wide, and another zero could have counted. Its energy hasn't been tested against measurement."], "values": {"unscreened_plasma_energy_of_free_electrons_eV": 3.15, "least_unscreened_plasma_energy_over_polarisations_eV": 2.76, "polarisation_of_plasmon_and_onset": "along c", "lowest_plasmon_eV": 13.02, "interband_onset_eV": null, "reflectance_percent": {"450 nm": 55, "550 nm": 58, "633 nm": 59, "650 nm": 58}, "permittivity_at_633_nm": {"ε1": 1.4, "ε2": 29}, "interband_ε2": {"0.5 eV": 42, "0.75 eV": 38, "1 eV": 34, "1.25 eV": 32, "1.5 eV": 33, "2 eV": 28, "3 eV": 18, "5 eV": 7.1}, "colour_CIELAB": {"L*": 81, "a*": 1, "b*": 2, "C*": 3}, "sunlight_absorbed_by_an_opaque_piece_percent": 42, "daylight_through_a_10_nm_film_percent": 18, "width_of_hyperbolic_range_eV": 0.0, "absorption_of_a_small_sphere_in_water_um2_per_um3": {"400 to 700 nm": 12, "700 to 1350 nm": 4.0}, "mean_interband_ε2_from_800_to_2500_nm": 35}, "structure": {"cell": {"a": 4.25, "b": 17.91, "c": 9.024}, "sites": [["La", "4a", 0, 0, 0], ["La", "4c", 0, 0.2047, 0.25], ["Pt", "4c", 0, 0.5664, 0.25], ["Ga", "4c", 0, 0.4254, 0.25], ["Ga", "8f", 0, 0.1792, 0.6115], ["Ga", "8f", 0, 0.3603, 0.513]], "relaxed_in": "r²SCAN", "starting_structure": "a calculated one from the Alexandria database"}, "ground_state": {"method": "r²SCAN", "program": "dft", "energy_above_hull_meV_per_atom": 88, "magnetic_order": "none"}, "notes_on_the_results": {"notes": ["The free electrons' plasma energy is 3.15 eV (3.3 along a, 2.8 along b and 3.4 along c). The plasmon is given for light polarised along c, where the crystal conducts best. That polarisation's ε₁ first rises through zero at 0.61 eV, but with an ε₂ of 47 that is too damped to count as a plasmon. The lowest zero that is sharp, or has little loss, is the plasmon at 13.02 eV.", "For light polarised along c, the ε₂ of the transitions between bands is already over 1 at 0.3 eV, the lowest energy that is looked at, so no onset is given. A clear window, in which it stays under 1 just above the plasmon, is looked for only where the plasmon lies under 5 eV.", "At 633 nm, by axis, ε is 5.6 + 27i along a, −2.3 + 27i along b and 1.1 + 34i along c. Depending on the polarisation, it reflects 56% along a, 60% along b and 61% along c, a contrast of 6 points by the unrounded values.", "The absorption of a small sphere of it in water has no strong, clear peak between 0.5 and 5 eV, but rises to 72 μm² per μm³ by 5 eV. The sphere's plasmon needs ε₁ near −3.5 and a small ε₂.", "From 1.67 eV to 2.20 eV, ε₁ is negative for one polarisation and positive for another, and that is the widest of several such stretches. But to count as hyperbolic it has to be larger in size than ε₂ in both, and no such range is 0.05 eV wide. Within that stretch it comes nearest at 2.06 eV, where ε is 3.7 + 27i along a, −2.6 + 26i along b and −3.8 + 28i along c."]}, "run_times": {"this_property": ["r²SCAN single point with independent-particle optics (16 atoms, 192 k-points, 96-point k-mesh for the optics, 264 bands, k·p interpolation between the k-points): 44 s on 16 vCPUs (AMD EPYC)."]}}